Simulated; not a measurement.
{"formula": "Zn2SnGeAs4", "space_group": "I-4", "property": "Mössbauer parameters", "of": {"nucleus": "119Sn"}, "method": {"name": "r²SCAN", "program": "dft", "known_error": "In our tests its isomer shifts missed 27 measured ones by 0.12 mm/s on average, and its splittings were typically a quarter off, and too large for tin(II)."}, "notes": ["The parameters are for atoms at rest. The splitting has the sign of eQVzz, for the excited nucleus's tabulated quadrupole moment Q of −132 mb (Stone, IAEA, INDC(NDS)-0833, 2021).", "The isomer shift is against CaSnO₃ or SnO₂, from the density at the nucleus by a straight line that is fitted to measured shifts. How well it ranks similar crystals hasn't been tested.", "Spin–orbit coupling is left out, which can move the gradients at and beside Sn. In our tests it moved some heavy elements' by next to nothing, and Bi's in Bi₂Se₃ by over half."], "caution": "The crystal's structure or ground state is in some doubt; see the notes after the results.", "values": {"sites": {"Sn": {"isomer_shift_mm_per_s": 1.81, "quadrupole_splitting_mm_per_s": 0.03, "Vzz_1e21_V_per_m2": -0.36, "asymmetry": 0, "Vzz_axis": "along c"}}}, "structure": {"cell": {"a": 5.767, "c": 11.492}, "sites": [["Zn", "2a", 0, 0, 0], ["Zn", "2c", 0, 0.5, 0.25], ["Sn", "2b", 0, 0, 0.5], ["Ge", "2d", 0, 0.5, 0.75], ["As", "8g", 0.236, 0.2392, 0.8698]], "relaxed_in": "r²SCAN", "starting_structure": "a calculated one from the Open Quantum Materials Database"}, "ground_state": {"method": "r²SCAN", "program": "dft", "energy_above_hull_meV_per_atom": 6, "magnetic_order": "none"}, "notes_on_the_results": {"notes": ["By Löwdin's projections, Sn's valence shell holds 1.31 s and 2.23 p electrons, of which the p orbital along the axis of Vzz holds 0.75 electrons, and the two across it 0.74 each on average. These counts move charge from anions to cations, so they compare only between sites with like neighbours, and to about 0.03 electron. So small an imbalance says little about the gradient. In a few test crystals an s electron was worth about +3.6 mm/s of shift, and a p electron −0.4.", "The remaining notes are on the crystal's structure and ground state.", "In r²SCAN, a gap as narrow as this crystal's is often half the real one, or less."]}, "run_times": {"this_property": ["r²SCAN single point with electric field gradients (8 atoms, 200 k-points): 9 s on 4 vCPUs (AMD EPYC).", "r²SCAN single point (8 atoms, 200 k-points): 24 s on 4 vCPUs (Intel Xeon).", "Together these used 2.2 vCPU-minutes."]}}